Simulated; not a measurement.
{"formula": "CaZn2Ge2", "space_group": "I4/mmm", "property": "optical response and colour of a metal", "method": {"name": "r²SCAN", "program": "dft", "known_error": "In our tests on 21 metals, its reflectance near 633 nm missed the measured one by 4 percentage points in the median, but by 19 to 28 in copper, TiN and AuAl₂, and in an earlier test by 38 in VN."}, "notes": ["The spectrum is that of independent particles, without local fields or spin–orbit coupling. The free electrons' damping isn't calculated, but taken as 0.1 eV. The transitions between bands are smeared by 0.1 eV, and their lifetimes, which would smooth peaks and dips, are left out.", "A reflectance is a flat surface's at normal incidence, and the colour is that of its mirror reflection in daylight. They and ε are means over polarisations. The film is free-standing and has that mean ε, and the sunlight is AM1.5G. The sphere is far smaller than the wavelength, and a value for a range is a mean over photon energy.", "The lowest plasmon is taken as the first energy at which ε₁ rises through zero with an ε₂ under 2, or under 5 if that zero is sharp. The strongest peak of energy loss can lie far higher. Over 8 eV ε₁ often grazes zero, so the plasmon can be many eV wide, and another zero could have counted. Its energy hasn't been tested against measurement.", "The remaining notes are on the crystal's structure and ground state.", "A real form can lie above another if it is made at high pressure or temperature. DFT can also misrank two forms, as r²SCAN puts rutile above anatase, and hcp Co above bcc."], "caution": "The crystal's structure or ground state is in some doubt; see the notes after the results.", "values": {"unscreened_plasma_energy_of_free_electrons_eV": 4.04, "least_unscreened_plasma_energy_over_polarisations_eV": 3.54, "polarisation_of_plasmon_and_onset": "across c", "lowest_plasmon_eV": 14.25, "interband_onset_eV": null, "reflectance_percent": {"450 nm": 58, "550 nm": 52, "633 nm": 52, "650 nm": 52}, "permittivity_at_633_nm": {"ε1": 11, "ε2": 27}, "interband_ε2": {"0.5 eV": 9.6, "0.75 eV": 7.6, "1 eV": 9.6, "1.25 eV": 14, "1.5 eV": 14, "2 eV": 27, "3 eV": 21, "5 eV": 7.6}, "colour_CIELAB": {"L*": 78, "a*": 2, "b*": -4, "C*": 4}, "sunlight_absorbed_by_an_opaque_piece_percent": 48, "daylight_through_a_10_nm_film_percent": 17, "width_of_hyperbolic_range_eV": 0.0, "absorption_of_a_small_sphere_in_water_um2_per_um3": {"400 to 700 nm": 9.2, "700 to 1350 nm": 4.7}, "mean_interband_ε2_from_800_to_2500_nm": 11}, "structure": {"cell": {"a": 4.257, "c": 10.584}, "sites": [["Ca", "2a", 0, 0, 0], ["Zn", "4d", 0, 0.5, 0.25], ["Ge", "4e", 0, 0, 0.3827]], "relaxed_in": "r²SCAN", "starting_structure": "a measured one from the Crystallography Open Database"}, "ground_state": {"method": "r²SCAN", "program": "dft", "energy_above_hull_meV_per_atom": 23, "magnetic_order": "none"}, "notes_on_the_results": {"notes": ["The free electrons' plasma energy is 4.04 eV (4.3 across c and 3.5 along c). The plasmon is given for light polarised across c, where the crystal conducts best. That polarisation's ε₁ first rises through zero at 0.94 eV, but with an ε₂ of 9.5 that is too damped to count as a plasmon. The lowest zero that is sharp, or has little loss, is the plasmon at 14.25 eV.", "Up to 8 eV, the mean ε₂ of the transitions between bands has a local peak of 27 at 1.9 eV. For light polarised across c, the ε₂ of the transitions between bands is already over 1 at 0.3 eV, the lowest energy that is looked at, so no onset is given. A clear window, in which it stays under 1 just above the plasmon, is looked for only where the plasmon lies under 5 eV.", "At 633 nm, by axis, ε is 11 + 18i across c and 11 + 47i along c. Depending on the polarisation, it reflects 46% across c and 64% along c, a contrast of 17 points by the unrounded values.", "Between 0.5 and 5 eV, a small sphere of it in water absorbs with its most prominent peak at 0.89 eV, where its cross-section for each volume is 7.6 μm² per μm³ and ε is −3.1 + 9.3i for the polarisation that absorbs most. By 5 eV that cross-section has risen further, to 60. The sphere's plasmon needs ε₁ near −3.5 and a small ε₂.", "From 2.23 eV to 2.95 eV, ε₁ is negative for one polarisation and positive for another, and that is the widest of several such stretches. But to count as hyperbolic it has to be larger in size than ε₂ in both, and no such range is 0.05 eV wide. Within that stretch it comes nearest at 2.75 eV, where ε is 8.1 + 27i across c and −7.6 + 26i along c.", "The remaining notes are on the crystal's structure and ground state.", "Another structure of this formula, one from Alexandria in space group P4/nmm, lies 6 meV per atom below the crystal."]}, "run_times": {"this_property": ["r²SCAN single point with independent-particle optics (5 atoms, 600 k-points, 34 empty bands): 3.6 min on 4 vCPUs (Intel Xeon)."]}}